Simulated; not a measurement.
{"formula": "MnH2S2", "space_group": "C2/m", "property": "refractive index and optical absorption", "method": {"name": "r²SCAN+rVV10 by independent particles, moved to HSE06's gap, without excitons, local fields, phonons or spin–orbit coupling", "program": "dft", "known_error": "We have no test on magnets, and in our tests on 54 other crystals with direct gaps over 1.2 eV, it missed the refractive index measured below the gap by 3% on average."}, "notes": ["HSE06 can hold up moments and open a false gap in a compound that is really a metal, as many with one d electron or a mixed valence are.", "The onsets share the error of HSE06's gap. In our tests on 44 magnetic insulators of 3d metals, HSE06 missed the measured gap, mostly an edge of absorption, by 0.7 eV on average, and was usually too wide.", "The remaining notes are on the crystal's structure and ground state.", "A non-collinear magnetic order, of which none was calculated, may be lower.", "Without a U, the gap in r²SCAN+rVV10 of a compound with moments on an open d shell can be several times too narrow.", "r²SCAN+rVV10 can choose the wrong magnetic order, or give one to a crystal that really has none."], "caution": "Some of these results are doubtful; see the notes after them.", "structure": {"cell": {"a": 5.735, "b": 3.338, "c": 8.382, "beta": 90.98}, "sites": [["Mn", "2a", 0, 0, 0], ["H", "4i", 0.0511, 0, 0.5281], ["S", "4i", 0.3306, 0, 0.8419]], "relaxed_in": "r²SCAN+rVV10", "starting_structure": "a calculated one from the Alexandria database"}, "values": {"refractive_index_at_long_wavelengths": 2.95, "electronic_permittivity": 8.87, "refractive_index_at_589_nm": 3.07, "refractive_index_at_589_nm_by_polarisation": {"along b": 2.78, "perpendicular to the ab plane": 2.67, "along a": 3.74}, "birefringence_at_long_wavelengths": 0.9, "birefringence_at_589_nm": 1.067, "abbe_number": null, "onset_of_direct_absorption_at_1_per_μm_eV": 1.43, "onset_above_band_gap_eV": 0.47, "onset_of_direct_absorption_at_10_per_μm_eV": 1.72, "direct_absorption_at_589_nm_per_μm": 24, "efficiency_of_an_ideal_solar_cell_0.5_μm_thick_by_direct_absorption_percent": 19.7}, "ground_state": {"method": "r²SCAN+rVV10", "program": "dft", "energy_above_hull_meV_per_atom": 79, "magnetic_order": "antiferromagnetic"}, "notes_on_the_results": {"notes": ["Every transition is moved up by 0.67 eV, which makes the least direct gap 1.27 eV, as in HSE06. The band gap in HSE06 is 0.96 eV, and without phonons nothing is absorbed between the two.", "The transition across r²SCAN+rVV10's least direct gap is forbidden or nearly so: its Kane energy 2|p|²/m is under 0.01 eV. The first transition at that point whose mean Kane energy is 1 eV or more lies 1.28 eV higher.", "Some polarisation reaches 1 per μm at 1.38 eV, and at 1.95 eV all of them do, a spread of 0.57 eV. The first polarisation lies along b and the last along c, 90° apart.", "Up to 8 eV, the mean ε₂, smoothed by 0.1 eV, has peaks of 7.1 at 2.0 eV and 11 at 3.3 eV.", "Light of 589 nm lies above the direct gap, so the index there is the real part of a complex one, which we haven't tested and which can change fast with the wavelength. The mean index doesn't rise from 656 nm to 486, where it is 3.53 and 3.41, so it has no Abbe number.", "The mean indices, the absorption, its onsets and the efficiency are from n and k averaged over the three principal polarisations, whose permittivities are the eigenvalues of the complex tensor. The electronic permittivity is the mean of those eigenvalues in the static limit, and so needn't be the mean index squared. At 589 nm the three polarisations have indices of 2.67, 2.78 and 3.76, and coefficients 4πk/λ of 2.3, 21 and 50 per μm. The principal polarisations aren't all linear here, so their indices differ from those of linear ones, which give the birefringence. The onsets that are given for single polarisations are for linear ones, which needn't be these. Where the polarisations differ much, a real film or powder can be far from their mean, depending on its grains' size and orientation.", "Sunlight (AM1.5G) offers 50.7 mA/cm² above the band gap of 0.96 eV, of which a film 500 nm thick on a mirror, with no reflection at its front, absorbs 32.7 by direct transitions. With only the radiative loss of a perfect absorber with that gap, a film's efficiency would be 19.7%. With so indirect a gap a real film also absorbs with a phonon's help, as silicon does, and could be far more efficient. That is as uncertain as the absorption near the edge.", "The shift exceeds the gap that it corrects, so the strength of the absorption near the edge is uncertain. Where that absorption is strong, the index is uncertain too, even at long wavelengths. In a magnet one shift for all transitions is crude, and those within an ion's own shell, which colour many such crystals, are missing. Its magnetic order, with its orbitals, has less symmetry than the given structure, and so adds to any difference between polarisations. Domains, or warmth, would average that part out. Local fields would lower the index and the absorption most for light polarised perpendicular to its layers. In our tests on four layered semiconductors, that index less the one within the layers was 0.2 to 0.6 too high, so a large birefringence may be half the real one, and a small one many times too small or of the wrong sign.", "The remaining notes are on the crystal's structure and ground state.", "In its magnetic order, a distortion shifts atoms by up to 0.03 Å, which is averaged out in the structure that is given."]}, "run_times": {"this_property": ["HSE06 single point with band energies, 2 runs (20 atoms, 24 k-points, bands at 6 k-points, spin-polarised): 50 s to 1.7 min each on 16 vCPUs (Intel Xeon).", "PBEsol+U single point, 6 runs (20 atoms, 10 k-points, spin-polarised): 5 to 20 s each on 4 vCPUs (Intel Xeon), summing to 56 s.", "PBEsol+U search for the lowest filling of the orbitals (20 atoms, 10 k-points, spin-polarised, light settings): 14 s on 4 vCPUs (Intel Xeon).", "r²SCAN+rVV10 single point with independent-particle optics (20 atoms, 144 k-points, 72-point k-mesh for the optics, 144 bands, k·p interpolation between the k-points, spin-polarised): 70 s on 16 vCPUs (Intel Xeon).", "r²SCAN+rVV10 single point with independent-particle optics (20 atoms, 144 k-points, 1 k-point for the optics, 47 empty bands, spin-polarised): 36 s on 16 vCPUs (Intel Xeon).", "Together these used 73 vCPU-minutes."]}}